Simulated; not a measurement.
{"material": "amorphous Hf₅₉La₃₀Si₁₁ oxide", "family": "amorphous high-κ oxides", "design": {"base": "Hf", "second": "La", "second_percent": 30, "third": "Si", "third_percent": 11, "fourth": null, "fourth_percent": 0, "nitrogen": 0}, "nominal_atomic_percent": {"Hf": 20.7, "La": 10.53, "O": 64.91, "Si": 3.86}, "method": "One cell of this glass, which learned potentials quenched from the melt and DFT then relaxed. One cell's values scatter about the glass's. Springs kept the hot anions from pairing. So fast a quench leaves more disorder than a real glass has, and the composition may really crystallise or unmix. VASP then calculated the cells in r²SCAN+rVV10 at one k-point, without spin. A cell counts as relaxed if no force is over 0.15 eV/Å. A learned potential proposes how the ions follow a strain or a field, and directions in which it slides are pinned. That can leave one cell's modulus a fifth too high. The moduli are Voigt's averages, an upper bound. Neighbours are counted within 1.32 times the cation's usual distance to its three nearest anions, and their means are over the cations. The mean bond length averages each kind of bond's median. The formation energy is from the elements' crystals and molecules, whose runs had their own cutoff and k-meshes, with no correction. The electrons' responses are plain r²SCAN's. The spectrum is of independent electrons on a finer mesh, with the empty bands raised by HSE06's shift. Tauc's line is fitted where α is 30,000 to 200,000 per cm, and no gap is given where it ends well below the cells' lowest transitions. The index is at 633 nm, from ε∞ in a finite field, with that spectrum's dispersion.", "check_against_measurements": {"summary": "Against measurements on dense films and bulk glasses of oxides and oxynitrides, this method's mean error, and its root-mean-square error in a change, were: density 1% low and 5% (45 cases); Young's modulus 18% low and 21% (29 cases); index 1% high and 3% (34 cases); dielectric constant κ 3% low and 37% (76 cases); Tauc gap 13% low and 23% (31 cases, and 1 with no value). Over amorphous materials of all sorts, they were 1% high and 2% for 50 bond lengths, and 1% high and 13% for 53 coordination numbers. No formation energy or thermal conductivity was compared.", "properties": {"density": {"bar": "met", "least_change_taken_as_resolved": "12%"}, "Young's modulus": {"bar": "missed, with an error in a change of 21% (23% among films), against a bar of 11% and 64% for predicting no change", "least_change_taken_as_resolved": "26%"}, "refractive index": {"bar": "missed, with an error in a change of 4.1% among films, against a bar of 3.5% and 19% for predicting no change", "least_change_taken_as_resolved": "7%"}, "dielectric constant κ": {"bar": "missed, with an error in a change of 37% (45% among films), against a bar of 15% and 90% for predicting no change", "least_change_taken_as_resolved": "57%"}, "Tauc gap": {"bar": "missed, with an error in a change of 23%, against a bar of 9% and 39% for predicting no change", "least_change_taken_as_resolved": "26%"}, "mean bond length": {"bar": "missed, with an error in a change of 2.7% among films, against a bar of 2% and 22% for predicting no change", "least_change_taken_as_resolved": "4%"}, "mean coordination number": {"bar": "missed, with an error in a change of 13% (15% among films), against a bar of 10% and 69% for predicting no change", "least_change_taken_as_resolved": "17%"}}}, "known_limit": "In the comparison with measurements, five of nine films with much La or Zr had a calculated κ of 1.6 to 1.8 times the measured one, though two of LaLuO₃ had a third too little. So a rise in κ that comes from adding either may not be real.", "atoms_in_the_cell": {"Hf": 21, "La": 10, "O": 65, "Si": 4}, "density_g_per_cm3": 7.831, "youngs_modulus_gpa": 133.613, "mean_coordination": 6.457, "mean_bond_length_angstrom": 2.206, "formation_energy_ev_per_atom": -3.718, "bulk_modulus_gpa": 113.895, "shear_modulus_gpa": 51.213, "failures": [], "structure_from_the_learned_potential": {"cubic_cell_side_angstrom": 11.027, "positions_angstrom": {"Hf": [[3.852, 2.267, 0.598], [4.917, 3.895, 8.303], [3.625, 1.826, 5.528], [7.822, 8.351, 9.562], [8.575, 5.85, 0.195], [2.455, 8.023, 2.314], [2.093, 10.641, 0.336], [6.843, 3.877, 2.066], [0.98, 10.215, 4.027], [9.91, 10.96, 9.064], [2.072, 10.068, 7.848], [10.116, 9.217, 0.936], [3.466, 4.786, 2.679], [4.573, 10.67, 2.825], [5.867, 8.911, 6.187], [9.775, 9.24, 6.298], [7.914, 2.927, 9.964], [7.926, 9.814, 3.611], [7.074, 0.039, 0.425], [1.395, 2.289, 3.02], [9.295, 1.567, 2.582]], "La": [[10.023, 6.878, 3.789], [0.156, 1.726, 6.344], [0.54, 3.111, 10.438], [10.907, 6.719, 8.667], [2.162, 7.415, 5.942], [7.395, 5.793, 7.125], [6.217, 7.415, 2.242], [7.238, 1.531, 6.179], [4.523, 7.783, 9.362], [4.948, 0.444, 8.794]], "O": [[2.39, 1.413, 10.495], [3.097, 10.011, 9.606], [0.38, 3.49, 8.084], [10.479, 7.385, 6.241], [10.007, 9.541, 4.246], [7.059, 1.081, 9.7], [1.603, 8.13, 8.194], [2.313, 3.468, 1.425], [5.823, 9.471, 4.197], [4.037, 8.648, 7.108], [3.481, 9.378, 1.177], [10.935, 3.605, 4.15], [0.844, 9.834, 6.079], [9.498, 8.946, 8.332], [9.464, 4.273, 10.328], [3.058, 9.518, 3.712], [7.955, 8.815, 5.481], [6.631, 8.007, 7.914], [6.439, 9.867, 1.982], [10.894, 2.239, 1.565], [3.237, 0.331, 6.9], [0.692, 0.392, 8.302], [10.249, 5.753, 1.536], [2.927, 4.093, 8.678], [1.982, 0.965, 4.62], [3.518, 5.927, 4.569], [7.69, 2.052, 1.183], [9.595, 7.659, 10.772], [4.859, 2.674, 9.911], [8.724, 8.265, 2.383], [5.28, 5.802, 8.688], [3.014, 3.25, 3.906], [10.833, 0.941, 3.768], [5.579, 4.918, 3.57], [8.916, 10.779, 1.807], [5.014, 2.2, 7.041], [8.668, 10.023, 10.537], [9.16, 2.872, 5.942], [2.742, 0.884, 2.012], [7.117, 3.586, 8.246], [6.916, 7.23, 0.005], [5.282, 4.607, 6.236], [4.921, 1.081, 4.161], [7.735, 5.657, 2.138], [4.034, 6.765, 1.947], [8.476, 6.375, 9.016], [0.226, 10.228, 10.55], [1.116, 7.977, 3.889], [1.702, 5.869, 2.28], [6.256, 10.682, 6.975], [0.885, 7.764, 0.939], [5.922, 6.918, 5.291], [8.889, 5.295, 5.062], [8.387, 3.276, 3.439], [8.028, 0.687, 4.104], [6.131, 9.619, 10.071], [5.125, 0.737, 0.98], [1.46, 5.595, 7.059], [9.613, 1.753, 9.733], [0.825, 9.961, 1.984], [9.342, 0.22, 7.057], [1.03, 5.523, 10.574], [4.871, 3.742, 1.571], [7.057, 4.354, 0.122], [2.228, 3.074, 6.388]], "Si": [[0.702, 6.116, 0.992], [9.399, 3.825, 4.659], [5.061, 5.579, 4.984], [1.784, 4.104, 7.546]]}}, "structure_relaxed_by_dft": {"cubic_cell_side_angstrom": 11.008, "positions_angstrom": {"Hf": [[3.858, 2.258, 0.605], [4.909, 3.857, 8.313], [3.604, 1.829, 5.517], [7.819, 8.317, 9.526], [8.561, 5.84, 0.202], [2.45, 8.01, 2.324], [2.09, 10.622, 0.348], [6.818, 3.88, 2.063], [0.975, 10.209, 4.022], [9.846, 10.961, 9.057], [2.006, 10.113, 7.876], [10.113, 9.188, 0.917], [3.453, 4.779, 2.663], [4.584, 10.641, 2.818], [5.87, 8.868, 6.162], [9.759, 9.23, 6.292], [7.887, 2.918, 9.972], [7.934, 9.791, 3.585], [7.076, 0.032, 0.414], [1.395, 2.288, 3.004], [9.277, 1.569, 2.554]], "La": [[10.019, 6.867, 3.786], [0.129, 1.75, 6.316], [0.553, 3.083, 10.386], [10.905, 6.675, 8.63], [2.184, 7.45, 5.952], [7.38, 5.743, 7.112], [6.2, 7.399, 2.244], [7.192, 1.518, 6.135], [4.528, 7.789, 9.372], [4.947, 0.418, 8.771]], "O": [[2.396, 1.405, 10.487], [3.087, 9.997, 9.601], [0.325, 3.602, 8.03], [10.485, 7.366, 6.234], [9.995, 9.524, 4.233], [7.115, 1.03, 9.634], [1.564, 8.17, 8.194], [2.307, 3.463, 1.421], [5.817, 9.428, 4.16], [4.045, 8.633, 7.077], [3.491, 9.355, 1.185], [10.899, 3.622, 4.144], [0.812, 9.874, 6.089], [9.478, 8.938, 8.314], [9.435, 4.261, 10.32], [3.048, 9.518, 3.712], [7.95, 8.787, 5.45], [6.643, 7.968, 7.873], [6.45, 9.835, 1.961], [10.887, 2.23, 1.547], [3.197, 0.338, 6.899], [0.645, 0.482, 8.307], [10.227, 5.743, 1.539], [2.904, 3.907, 8.726], [1.967, 0.977, 4.614], [3.505, 5.929, 4.556], [7.662, 2.047, 1.154], [9.593, 7.624, 10.734], [4.929, 2.627, 9.923], [8.736, 8.25, 2.353], [5.208, 5.774, 8.687], [3.015, 3.242, 3.901], [10.81, 0.948, 3.75], [5.563, 4.878, 3.573], [8.914, 10.763, 1.786], [4.999, 2.183, 7.026], [8.657, 9.972, 10.531], [9.102, 2.893, 5.939], [2.757, 0.884, 2.018], [7.085, 3.583, 8.24], [6.902, 7.221, 0.0], [5.249, 4.58, 6.237], [4.921, 1.083, 4.16], [7.722, 5.652, 2.149], [4.029, 6.75, 1.94], [8.459, 6.348, 8.994], [0.229, 10.222, 10.514], [1.118, 7.978, 3.896], [1.694, 5.871, 2.281], [6.234, 10.644, 6.943], [0.874, 7.759, 0.939], [5.919, 6.889, 5.275], [8.85, 5.31, 5.049], [8.356, 3.272, 3.424], [8.014, 0.686, 4.069], [6.121, 9.591, 10.032], [5.13, 0.723, 0.984], [1.66, 5.636, 7.152], [9.602, 1.759, 9.774], [0.835, 9.946, 1.98], [9.303, 0.221, 7.038], [1.03, 5.506, 10.555], [4.857, 3.743, 1.554], [7.026, 4.363, 0.123], [2.202, 3.078, 6.365]], "Si": [[0.695, 6.106, 0.99], [9.355, 3.833, 4.645], [5.041, 5.555, 4.979], [1.804, 4.093, 7.557]]}}, "run_times": ["melt and quench on the learned potential PET-MAD-S 1.6 (with VASP's single points, to correct its pressure), 6 runs (97 to 102 atoms): 4,172 to 11,183 s each on 4 vCPUs (AMD EPYC, Intel Xeon).", "r²SCAN+rVV10 relaxation in VASP, 6 runs (97 to 102 atoms): 709 to 2,314 s each on 16 vCPUs (AMD EPYC, Intel Xeon).", "r²SCAN response to a field in VASP, 4 runs (97 to 102 atoms): 1,216 to 4,374 s each on 16 vCPUs (AMD EPYC, Intel Xeon).", "r²SCAN+rVV10 force constants in VASP, 4 runs (97 to 102 atoms): 734 to 1,434 s each on 16 vCPUs (AMD EPYC, Intel Xeon).", "r²SCAN+rVV10 elastic constants in VASP, 6 runs (97 to 102 atoms): 1,402 to 3,711 s each on 16 vCPUs (AMD EPYC).", "HSE06 levels in VASP, 4 runs (97 to 102 atoms): 359 to 520 s each on 16 vCPUs (AMD EPYC).", "r²SCAN optical spectrum in VASP, 4 runs (97 to 102 atoms): 882 to 1,553 s each on 16 vCPUs (AMD EPYC)."]}